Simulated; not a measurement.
{"formula": "ZrAu2Zn2", "space_group": "Cmcm", "property": "relaxed structure and formation energy", "method": {"name": "r²SCAN", "program": "our DFT code", "known_error": "On alloys and other crystals with few anions or none in our tests, it missed measured formation enthalpies by 0.05 eV per atom and volumes by 1.5% on average. Its competing phases and elements may have used any of our builds. Put on one zero, their energies agreed within 0.13 meV per atom in nine of ten, but about one magnetic run in fifty ended in another state."}, "notes": ["The values with spin–orbit coupling rest on a further run, with no atom moved. All the others leave it out. In our tests on six compounds, our DFT code and VASP differed by 0.01 eV per atom on average in the coupling's effect on the formation energy.", "The hull is built from a list of measured and predicted phases of these elements, in the same method. Most of those were relaxed by a learned potential and then loosely by DFT, which in a few left the potential's cell as it was.", "In our tests the cohesive energies of 22 transition metals missed by 0.4 eV per atom on average, and a compound carries its elements' errors in proportion.", "The states at the Fermi level are averaged over about 0.1 eV.", "A label such as Au1 counts that element's sites, in the structure's order.", "The formation energy is relative to ω-Zr (lower in r²SCAN than its usual form), fcc Au and hcp Zn.", "Our list of phases has no other structure of this formula, so none was compared."], "structure": {"cell": {"a": 4.372, "b": 17.216, "c": 4.552}, "sites": [["Zr", "4c", 0, 0.1465, 0.25], ["Au", "4c", 0, 0.7478, 0.25], ["Au", "4c", 0, 0.9501, 0.25], ["Zn", "4c", 0, 0.3524, 0.25], ["Zn", "4c", 0, 0.5403, 0.25]], "relaxed_in": "r²SCAN", "before_relaxation": {"source": "a calculated one from the Alexandria database", "space_group": "Cmcm", "cell": {"a": 4.419, "b": 17.324, "c": 4.611}, "sites": [["Zr", "4c", 0, 0.1463, 0.25], ["Au", "4c", 0, 0.7492, 0.25], ["Au", "4c", 0, 0.9505, 0.25], ["Zn", "4c", 0, 0.3519, 0.25], ["Zn", "4c", 0, 0.5418, 0.25]]}}, "values": {"formation_energy_eV_per_atom": -0.388, "energy_above_hull_meV_per_atom": 39, "cohesive_energy_eV_per_atom": 3.48, "band_gap_eV": 0.0, "states_at_fermi_level_per_eV_per_atom": 0.3, "unenhanced_sommerfeld_coefficient_mJ_per_K2_per_mol_of_atoms": 0.71, "density_g_per_cm3": 11.94, "volume_Å3_per_atom": 17.13, "magnetic_order": "none", "formation_energy_with_spin_orbit_eV_per_atom": -0.407, "band_gap_with_spin_orbit_eV": 0.0, "states_at_fermi_level_with_spin_orbit_per_eV_per_atom": 0.31, "dimensions_of_bonding": 3, "is_polar": false, "nearest_neighbours_Å": {"Zn–Zn": 2.67, "Au–Zn": 2.68, "Zr–Au": 2.8}, "neighbours": {"Zr": "7 Au (6 at 2.80 to 2.91 and 1 at 3.38 Å) and 6 Zn (2 at 2.85 and 4 at 3.16 Å)", "Au1": "4 Zr (2 at 2.80 and 2 at 2.91 Å), 4 Zn (2 at 2.83 and 2 at 2.86 Å) and 4 Au at 3.16 Å", "Au2": "8 Zn (2 at 2.68, 2 at 2.76 and 4 at 3.16 Å), 3 Zr (2 at 2.82 and 1 at 3.38 Å) and 2 Au at 2.85 Å", "Zn1": "6 Au (2 at 2.76, 2 at 2.83 and 2 at 2.86 Å), 3 Zn (2 at 2.93 and 1 at 3.24 Å) and 4 Zr at 3.16 Å", "Zn2": "5 Zn (2 at 2.67, 2 at 2.93 and 1 at 3.24 Å), 6 Au (2 at 2.68 and 4 at 3.16 Å) and 2 Zr at 2.85 Å"}, "lowest_mixture_of_other_formulas": [{"formula": "Zr3Au4Zn2", "space_group": "C2/m", "share_of_atoms": 0.36, "formation_energy_eV_per_atom": -0.575, "structure_is_from": "Alexandria"}, {"formula": "AuZn3", "space_group": "Pm-3n", "share_of_atoms": 0.32, "formation_energy_eV_per_atom": -0.18, "structure_is_from": "the Materials Project"}, {"formula": "ZrAu2Zn", "space_group": "Fm-3m", "share_of_atoms": 0.32, "formation_energy_eV_per_atom": -0.507, "structure_is_from": "the Materials Project"}], "energy_above_that_mixture_meV_per_atom": 39}, "notes_on_the_results": {"notes": ["DFT reaches this structure both by itself and after a learned potential has taken the relaxation's first steps. No distortion of lower symmetry was looked for, except any that an order of spins or orbitals brings, so the crystal may be unstable against one.", "No lower state came from starting with parallel or opposed spins."]}, "run_times": {"relaxation_and_ground_state": ["The learned potential PET-MAD, first guess at the structure, which DFT may not use (10 atoms): 11 s on 4 vCPUs (AMD EPYC).", "Our DFT code, r²SCAN single point, 10 runs (10 atoms): from 11 s (216 k-points, light settings) to 32 s (216 k-points, spin-polarised, light settings) on 4 vCPUs (AMD EPYC), summing to 3.0 min.", "Our DFT code, r²SCAN single point, 4 runs (20 atoms, spin-polarised, light settings): from 16 s (120 k-points) to 31 s (144 k-points) on 16 vCPUs (AMD EPYC), summing to 89 s.", "Our DFT code, r²SCAN relaxation, 2 runs (10 atoms, 216 k-points): 7 s (2 steps) and 15 s (9 steps) on 16 vCPUs (AMD EPYC).", "Our DFT code, r²SCAN relaxation (10 atoms, 120 k-points, 4 steps): 19 s on 4 vCPUs (AMD EPYC).", "Our DFT code, r²SCAN single point with band energies (10 atoms, 280 k-points, bands at 238 k-points): 15 s on 16 vCPUs (AMD EPYC).", "Our DFT code, r²SCAN single point with density of states (10 atoms, 189 k-points, 1,512-point k-mesh for the density of states): 10 s on 16 vCPUs (AMD EPYC).", "Our DFT code, r²SCAN+SOC single point with density of states (10 atoms, 189 k-points, 1,512-point k-mesh for the density of states): 45 s on 16 vCPUs (AMD EPYC).", "Together these used 62 vCPU-minutes."]}}